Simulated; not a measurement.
{"material": "Ba₀.₅Sr₀.₅Hf₀.₂₅Ti₀.₇₅O₃/LaSc₀.₂₅In₀.₇₅O₃ on NdScO₃(001)", "family": "junctions of perovskite oxides", "design": {"substrate": "NdScO3", "face": "001", "first": "Ba0.5Sr0.5Hf0.25Ti0.75O3", "second": "LaSc0.25In0.75O3"}, "junction": "Ba₀.₅Sr₀.₅Hf₀.₂₅Ti₀.₇₅O₃/LaSc₀.₂₅In₀.₇₅O₃ on NdScO₃(001)", "structure": "perovskite", "substrate": "NdScO₃", "face": "(001)", "method": {"program": "dft", "version": "0.2.0 for most permittivities and relaxations of superlattices", "settings": "PAW at 520 eV. Each layer is relaxed in r²SCAN as a strained bulk crystal. Its band edges are those of a dielectric-dependent hybrid, which is PBE0 with its share of exact exchange set once to the inverse of the layer's electronic permittivity in r²SCAN. r²SCAN adds the shifts from a finer k-mesh and from spin–orbit coupling. The potentials at the atoms of an r²SCAN superlattice line up the two layers, whose middles are held while the interfaces relax, and the barriers are the mean of its two interfaces'."}, "check_against_measurements": {"summary": "The barrier for holes was compared with five measured junctions (Schafranek et al., 2011; Treske et al., 2015; Baniecki et al., 2017; Kim et al., 2019; Hoffmann et al., 2026), which are too few for a verdict. Two of the five are photoemission values that their authors think 0.3 and 0.4 eV too small, and two more junctions were left out since laboratories disagree. Its mean error was 0.58 eV in a value, more than the measured values' mean size of 0.34 eV, and 0.43 eV in a change between two junctions, which beats predicting no change (0.73 eV) only through one of the five. Two barriers calculated as 1.1 eV were measured as 0.16 and 0.30 eV, and one calculated as −0.54 eV as 0.15 eV. HSE06, which hadn't been chosen beforehand, did better on the same five, with 0.37 eV in a value and 0.16 eV in a change. The barrier for electrons did worse than predicting no change, with a mean error of 1.2 eV on six junctions, whose values were derived from valence offsets and gaps, or from tunnelling fits that their authors call underestimates (Kim et al., 2017 and 2019; Cho et al., 2021). Alloys and the gaps are unchecked.", "properties": {"barrier for holes": {"bar": "missed, with too few cases, an error in a change of 0.43 eV, against a bar of 0.35 and 0.73 for predicting no change, and an error in a value of 0.58 eV, against a bar of 0.17", "least_change_taken_as_resolved": "0.75 eV"}}, "failed": {"barrier for electrons": "an error in a change of 0.83 eV, against a bar of 0.13 and 0.27 for predicting no change"}}, "warnings": "An alloy is one small ordered cell, the interfaces are undoped, and the atoms don't vibrate. Whether a layer could be grown, or would relax its strain, separate or take another structure, is untested. Each bulk layer keeps a centre of inversion, so a ferroelectric is calculated unpolarised. The superlattice's free planes can polarise. In five junctions with a titanate, barring their moves in the plane changed the r²SCAN line-up by up to 0.05 eV. Relaxed in the DFT code's r²SCAN, eleven alloys' lattice constants lay from 0.1% below to 0.8% above the interpolated ones, so an alloy's strains can be out by that much. Two B cations in equal amounts are in rock-salt order, whose gap may be far from a random alloy's. The layers share an AO plane at one interface and a BO₂ plane at the other, and the barriers are the mean of the two. Those planes leave no charge even where the cations' valences differ, so any electron gas is left out.", "definitions": "The barrier for electrons is the second layer's conduction edge less the first's, and that for holes is the first's valence edge less the second's. Of the four methods, the last is the result, and the only one that the check against measurements speaks of. The substrate only sets the lattice in the plane. Strain is positive under tension, against a lattice that in an alloy is interpolated linearly between calculated ones.", "barriers_from_the_first_layer_into_the_second_eV": {"r²SCAN": {"electrons": 2.111, "holes": -0.178}, "HSE06": {"electrons": 1.946, "holes": -0.223}, "dielectric-dependent hybrid": {"electrons": 2.052, "holes": -0.012}, "that hybrid with spin–orbit coupling": {"electrons": 2.057, "holes": -0.015}}, "calculated_alignment": "between straddling and staggered, as one barrier is under 0.1 eV", "layers": [{"material": "Ba₀.₅Sr₀.₅Hf₀.₂₅Ti₀.₇₅O₃", "is_an_ordered_model_of_an_alloy": true, "strains_along_the_cell_vectors_in_the_plane_percent": [0.58, 0.58], "principal_strains_in_the_plane_percent": [0.58, 0.58], "strain_along_the_growth_percent": -0.16, "mean_bonds_A": {"Hf–O": 2.065, "Ti–O": 1.984}, "mean_B_O_B_angles_degrees": {"in the plane": 178.3, "across the plane": 180.0}, "electronic_permittivity_r2scan": 5.34, "share_of_exact_exchange": 0.187, "orbitals_of_the_edges_r2scan": {"valence": {"O 2p": 0.998}, "conduction": {"Ti 3d": 0.996}}, "gap_eV": {"r²SCAN": 2.228, "HSE06": 3.311, "dielectric-dependent hybrid": 3.478, "that hybrid with spin–orbit coupling": 3.475}, "structure_before_relaxing_A": {"symbols": ["O", "O", "O", "O", "O", "O", "O", "O", "O", "O", "O", "O", "Hf", "Ti", "Ti", "Ti", "Ba", "Sr", "Ba", "Sr"], "cell": [[5.683, 0.0, 0.0], [0.0, 5.683, 0.0], [0.0, 0.0, 7.963126]], "positions": [[1.278675, 1.562825, -0.199061], [4.120175, 1.278675, 0.199061], [1.562825, 4.404325, -0.199061], [4.404325, 4.120175, 0.199061], [0.284175, 0.0, 1.990782], [2.557325, 2.8415, 1.990782], [1.278675, 1.562825, 4.180624], [4.120175, 1.278675, 3.782502], [1.562825, 4.404325, 4.180624], [4.404325, 4.120175, 3.782502], [-0.284175, 0.0, 5.972345], [3.125675, 2.8415, 5.972345], [0.0, 0.0, 0.0], [2.8415, 2.8415, 0.0], [0.0, 0.0, 3.981563], [2.8415, 2.8415, 3.981563], [2.8415, 0.0, 1.990782], [0.0, 2.8415, 1.990782], [2.8415, 0.0, 5.972345], [0.0, 2.8415, 5.972345]]}, "structure_after_relaxing_A": {"symbols": ["O", "O", "O", "O", "O", "O", "O", "O", "O", "O", "O", "O", "Hf", "Ti", "Ti", "Ti", "Ba", "Sr", "Ba", "Sr"], "cell": [[5.683, 0.0, 0.0], [0.0, 5.683, 0.0], [1.3e-05, 6e-05, 7.97826]], "positions": [[1.441845, 1.479771, 7.977888], [4.240336, 1.47889, -0.000443], [1.442676, 4.20417, 7.978703], [4.241168, 4.203289, 0.000372], [-7.2e-05, 0.000681, 2.061914], [2.841577, 2.841033, 2.019148], [1.398766, 1.444317, 3.989438], [4.28427, 1.444339, 3.989547], [1.398742, 4.23872, 3.988713], [4.284246, 4.238743, 3.988822], [5.683085, -0.000621, 5.916346], [2.841436, 2.842027, 5.959112], [-0.0, -0.0, -0.0], [2.8415, 2.8415, -0.0], [6e-06, 3e-05, 3.98913], [2.841506, 2.84153, 3.98913], [2.841497, -4.7e-05, 2.032615], [-1.6e-05, 2.84139, 2.054316], [2.841515, 0.000107, 5.945645], [2.8e-05, 2.84167, 5.923944]]}}, {"material": "LaSc₀.₂₅In₀.₇₅O₃", "is_an_ordered_model_of_an_alloy": true, "strains_along_the_cell_vectors_in_the_plane_percent": [-2.22, -2.22], "principal_strains_in_the_plane_percent": [-2.22, -2.22], "strain_along_the_growth_percent": 2.38, "mean_bonds_A": {"In–O": 2.15, "Sc–O": 2.095}, "mean_B_O_B_angles_degrees": {"in the plane": 144.9, "across the plane": 146.9}, "electronic_permittivity_r2scan": 4.48, "share_of_exact_exchange": 0.223, "orbitals_of_the_edges_r2scan": {"valence": {"O 2p": 0.918, "In 4d": 0.062, "La 5d": 0.009, "La 4f": 0.007}, "conduction": {"O 2s": 0.237, "O 2p": 0.145, "In 5s": 0.298, "Sc 4s": 0.015, "Sc 3d": 0.005, "La 5s": 0.022, "La 6s": 0.225, "La 5d": 0.009, "La 4f": 0.039}}, "gap_eV": {"r²SCAN": 4.16, "HSE06": 5.034, "dielectric-dependent hybrid": 5.518, "that hybrid with spin–orbit coupling": 5.517}, "structure_before_relaxing_A": {"symbols": ["O", "O", "O", "O", "O", "O", "O", "O", "O", "O", "O", "O", "In", "In", "In", "Sc", "La", "La", "La", "La"], "cell": [[5.683, 0.0, 0.0], [0.0, 5.683, 0.0], [0.0, 0.0, 8.33145]], "positions": [[1.278675, 1.562825, -0.208271], [4.120175, 1.278675, 0.208271], [1.562825, 4.404325, -0.208271], [4.404325, 4.120175, 0.208271], [0.28417, 0.0, 2.082862], [2.55733, 2.8415, 2.082862], [1.278675, 1.562825, 4.373996], [4.120175, 1.278675, 3.957454], [1.562825, 4.404325, 4.373996], [4.404325, 4.120175, 3.957454], [-0.28417, 0.0, 6.248587], [3.12567, 2.8415, 6.248587], [0.0, 0.0, 0.0], [2.8415, 2.8415, 0.0], [0.0, 0.0, 4.165725], [2.8415, 2.8415, 4.165725], [2.8415, 0.0, 2.082862], [0.0, 2.8415, 2.082862], [2.8415, 0.0, 6.248587], [0.0, 2.8415, 6.248587]]}, "structure_after_relaxing_A": {"symbols": ["O", "O", "O", "O", "O", "O", "O", "O", "O", "O", "O", "O", "In", "In", "In", "Sc", "La", "La", "La", "La"], "cell": [[5.683, 0.0, 0.0], [0.0, 5.683, 0.0], [0.007214, -0.012876, 8.41559]], "positions": [[1.138438, 1.69668, 7.888174], [3.970134, 1.134615, 0.515681], [1.72008, 4.535509, 7.899909], [4.551776, 3.973444, 0.527416], [0.604599, 0.193284, 2.105193], [2.257104, 3.029677, 2.152151], [1.173839, 1.708894, 4.669587], [3.969564, 1.162196, 3.731782], [1.72065, 4.507928, 4.683807], [4.516375, 3.96123, 3.746002], [5.085615, -0.20616, 6.310396], [3.43311, 2.640447, 6.263438], [0.0, -0.0, 0.0], [2.8415, 2.8415, -0.0], [0.003607, -0.006438, 4.207795], [2.845107, 2.835062, 4.207795], [2.923263, -0.253606, 2.125971], [-0.06972, 2.590027, 2.133331], [2.766951, 0.240729, 6.289619], [0.076935, 3.080097, 6.282258]]}}], "superlattice": {"thicknesses_A": {"Ba₀.₅Sr₀.₅Hf₀.₂₅Ti₀.₇₅O₃": 21.9, "LaSc₀.₂₅In₀.₇₅O₃": 27.4}, "atoms_held": [1, 3, 6, 8, 11, 14, 17, 20, 23, 26, 29, 31, 34, 36, 39, 42, 45, 48, 51, 53, 56, 59, 63, 66, 70, 73, 76, 79, 82, 85, 89, 92, 95, 98, 102, 105, 108, 111, 115, 118], "structure_before_relaxing_A": {"symbols": ["O", "O", "O", "O", "O", "O", "O", "O", "O", "O", "O", "O", "O", "O", "O", "O", "O", "O", "O", "O", "O", "O", "O", "O", "O", "O", "O", "O", "O", "O", "O", "O", "O", "Hf", "Hf", "Hf", "Ti", "Ti", "Ti", "Ti", "Ti", "Ti", "Ti", "Ti", "Ba", "Ba", "Ba", "Sr", "Sr", "Sr", "Ba", "Ba", "Sr", "Sr", "Sr", "O", "O", "O", "O", "O", "O", "O", "O", "O", "O", "O", "O", "O", "O", "O", "O", "O", "O", "O", "O", "O", "O", "O", "O", "O", "O", "O", "O", "O", "O", "O", "O", "O", "O", "O", "O", "O", "O", "O", "In", "In", "In", "In", "In", "In", "In", "In", "In", "In", "Sc", "Sc", "Sc", "La", "La", "La", "La", "La", "La", "La", "La", "La", "La", "La", "La", "La"], "cell": [[5.683, 0.0, 0.0], [0.0, 5.683, 0.0], [0.023481, -0.041682, 49.290882]], "positions": [[1.465314, 1.438029, 49.29051], [1.441845, 1.479771, 7.977888], [1.441858, 1.479831, 15.956148], [4.240349, 1.47895, 7.977817], [4.240362, 1.47901, 15.956077], [1.442663, 4.20411, 0.000443], [1.442676, 4.20417, 7.978703], [1.442689, 4.20423, 15.956963], [4.241181, 4.203349, 7.978632], [4.241194, 4.203409, 15.956892], [5.682928, 0.000681, 2.061914], [5.682941, 0.000741, 10.040174], [5.682954, 0.000801, 18.018434], [2.841577, 2.841033, 2.019148], [2.84159, 2.841093, 9.997408], [2.841603, 2.841153, 17.975668], [1.398766, 1.444317, 3.989438], [1.398779, 1.444377, 11.967698], [1.398792, 1.444437, 19.945958], [4.28427, 1.444339, 3.989547], [4.284283, 1.444399, 11.967807], [4.284296, 1.444459, 19.946067], [1.398742, 4.23872, 3.988713], [1.398755, 4.23878, 11.966973], [1.398768, 4.23884, 19.945233], [4.284246, 4.238743, 3.988822], [4.284259, 4.238803, 11.967082], [4.284272, 4.238863, 19.945342], [5.683085, -0.000621, 5.916346], [5.683098, -0.000561, 13.894606], [2.841436, 2.842027, 5.959112], [2.841449, 2.842087, 13.937372], [2.841462, 2.842147, 21.915632], [0.0, 0.0, 0.0], [5.683013, 6e-05, 7.97826], [5.683026, 0.00012, 15.95652], [2.841513, 2.84156, 7.97826], [2.841526, 2.84162, 15.95652], [5.683006, 3e-05, 3.98913], [5.683019, 9e-05, 11.96739], [5.683032, 0.00015, 19.94565], [2.841506, 2.84153, 3.98913], [2.841519, 2.84159, 11.96739], [2.841532, 2.84165, 19.94565], [2.841497, -4.7e-05, 2.032615], [2.84151, 1.3e-05, 10.010875], [2.841523, 7.3e-05, 17.989135], [5.682984, 2.84139, 2.054316], [5.682997, 2.84145, 10.032576], [5.68301, 2.84151, 18.010836], [2.841515, 0.000107, 5.945645], [2.841528, 0.000167, 13.923905], [5.683028, 2.84167, 5.923944], [5.683041, 2.84173, 13.902204], [5.683054, 2.84179, 21.880464], [1.133063, 1.706502, 23.516697], [1.140277, 1.693626, 31.932287], [1.147491, 1.68075, 40.347877], [3.971973, 1.131561, 24.559794], [3.979187, 1.118685, 32.975384], [3.986401, 1.105809, 41.390974], [3.970134, 1.134615, 0.515681], [1.714705, 4.545331, 23.528432], [1.721919, 4.532455, 31.944022], [1.729133, 4.519579, 40.359612], [4.553615, 3.97039, 24.571529], [4.560829, 3.957514, 32.987119], [4.568043, 3.944638, 41.402709], [4.551776, 3.973444, 0.527416], [0.606438, 0.19023, 26.149306], [0.613652, 0.177354, 34.564896], [0.620866, 0.164478, 42.980486], [2.258943, 3.026623, 26.196264], [2.266157, 3.013747, 34.611854], [2.273371, 3.000871, 43.027444], [1.175678, 1.70584, 28.7137], [1.182892, 1.692964, 37.12929], [1.190106, 1.680088, 45.54488], [3.971403, 1.159142, 27.775895], [3.978617, 1.146266, 36.191485], [3.985831, 1.13339, 44.607075], [1.722489, 4.504874, 28.72792], [1.729703, 4.491998, 37.14351], [1.736917, 4.479122, 45.5591], [4.518214, 3.958176, 27.790115], [4.525428, 3.9453, 36.205705], [4.532642, 3.932424, 44.621295], [5.08024, 5.486662, 21.938919], [5.087454, 5.473786, 30.354509], [5.094668, 5.46091, 38.770099], [5.101882, 5.448034, 47.185689], [3.434949, 2.637393, 30.307551], [3.442163, 2.624517, 38.723141], [3.449377, 2.611641, 47.138731], [5.684839, -0.003054, 24.044113], [5.692053, -0.01593, 32.459703], [5.699267, -0.028806, 40.875293], [2.843339, 2.838446, 24.044113], [2.850553, 2.82557, 32.459703], [2.857767, 2.812694, 40.875293], [2.8415, 2.8415, 0.0], [5.688446, -0.009492, 28.251908], [5.69566, -0.022368, 36.667498], [5.702874, -0.035244, 45.083088], [2.846946, 2.832008, 28.251908], [2.85416, 2.819132, 36.667498], [2.861374, 2.806256, 45.083088], [2.925102, 5.42634, 26.170084], [2.932316, 5.413464, 34.585674], [2.93953, 5.400588, 43.001264], [5.615119, 2.586973, 26.177444], [5.622333, 2.574097, 34.593034], [5.629547, 2.561221, 43.008624], [2.761576, 0.250551, 21.918142], [2.76879, 0.237675, 30.333732], [2.776004, 0.224799, 38.749322], [2.783218, 0.211923, 47.164912], [0.078774, 3.077043, 30.326371], [0.085988, 3.064167, 38.741961], [0.093202, 3.051291, 47.157551]]}, "structure_after_relaxing_A": {"symbols": ["O", "O", "O", "O", "O", "O", "O", "O", "O", "O", "O", "O", "O", "O", "O", "O", "O", "O", "O", "O", "O", "O", "O", "O", "O", "O", "O", "O", "O", "O", "O", "O", "O", "Hf", "Hf", "Hf", "Ti", "Ti", "Ti", "Ti", "Ti", "Ti", "Ti", "Ti", "Ba", "Ba", "Ba", "Sr", "Sr", "Sr", "Ba", "Ba", "Sr", "Sr", "Sr", "O", "O", "O", "O", "O", "O", "O", "O", "O", "O", "O", "O", "O", "O", "O", "O", "O", "O", "O", "O", "O", "O", "O", "O", "O", "O", "O", "O", "O", "O", "O", "O", "O", "O", "O", "O", "O", "O", "O", "In", "In", "In", "In", "In", "In", "In", "In", "In", "In", "Sc", "Sc", "Sc", "La", "La", "La", "La", "La", "La", "La", "La", "La", "La", "La", "La", "La"], "cell": [[5.683, 0.0, 0.0], [0.0, 5.683, 0.0], [0.023481, -0.041682, 49.290882]], "positions": [[1.199528, 1.594829, 48.803291], [1.441845, 1.479771, 7.977888], [1.44972, 1.459658, 15.919175], [4.240349, 1.47895, 7.977817], [4.255168, 1.503902, 16.016409], [1.686313, 4.554682, -0.490628], [1.442676, 4.20417, 7.978703], [1.40774, 4.18254, 15.906929], [4.241181, 4.203349, 7.978632], [4.211366, 4.223139, 16.006686], [5.80869, 0.101026, 2.018211], [5.682941, 0.000741, 10.040174], [5.802456, -0.049297, 18.036308], [2.611979, 2.832428, 2.103264], [2.84159, 2.841093, 9.997408], [2.678604, 2.842738, 17.976739], [1.356207, 1.406645, 4.09295], [1.398779, 1.444377, 11.967698], [1.363753, 1.411334, 20.161315], [4.234863, 1.466398, 3.957813], [4.284283, 1.444399, 11.967807], [4.271319, 1.369368, 19.793759], [1.317725, 4.258389, 4.053783], [1.398755, 4.23878, 11.966973], [1.566491, 4.31056, 20.192516], [4.22917, 4.223242, 3.933604], [4.284259, 4.238803, 11.967082], [4.337442, 4.165621, 19.7814], [5.615847, -0.002144, 5.924616], [5.683098, -0.000561, 13.894606], [2.837614, 2.851563, 5.979379], [2.841449, 2.842087, 13.937372], [3.215244, 2.706997, 21.830503], [-0.027849, 0.007478, -0.061525], [5.683013, 6e-05, 7.97826], [5.675947, 0.008164, 15.970022], [2.841513, 2.84156, 7.97826], [2.810764, 2.852692, 15.970342], [5.804705, -0.001149, 3.999318], [5.683019, 9e-05, 11.96739], [5.638937, 0.149854, 19.991697], [2.942813, 2.827614, 3.993983], [2.841519, 2.84159, 11.96739], [2.916583, 3.00446, 19.970707], [2.876522, -0.036671, 2.052514], [2.84151, 1.3e-05, 10.010875], [2.827556, 0.036109, 17.978741], [5.732137, 2.810121, 2.175329], [5.682997, 2.84145, 10.032576], [5.694167, 2.888168, 17.947084], [2.866363, -0.005158, 5.963984], [2.841528, 0.000167, 13.923905], [5.725126, 2.840401, 5.976388], [5.683041, 2.84173, 13.902204], [5.732838, 3.018454, 21.886363], [1.178899, 1.666611, 23.543316], [1.140277, 1.693626, 31.932287], [1.150711, 1.679842, 40.339079], [3.976092, 1.094854, 24.422144], [3.979187, 1.118685, 32.975384], [3.993917, 1.10592, 41.38314], [3.964925, 1.057643, -0.003029], [1.817578, 4.604749, 23.586117], [1.721919, 4.532455, 31.944022], [1.73331, 4.518118, 40.351294], [4.583969, 3.945354, 24.498747], [4.560829, 3.957514, 32.987119], [4.574678, 3.94237, 41.388488], [4.71307, 3.901675, 0.183598], [0.606683, 0.180789, 26.14075], [0.613652, 0.177354, 34.564896], [0.634226, 0.163679, 42.953467], [2.273827, 3.025799, 26.182809], [2.266157, 3.013747, 34.611854], [2.278178, 2.994673, 42.99744], [1.187491, 1.698923, 28.705625], [1.182892, 1.692964, 37.12929], [1.203491, 1.664581, 45.523813], [3.982043, 1.16228, 27.724418], [3.978617, 1.146266, 36.191485], [3.995363, 1.112598, 44.613993], [1.723584, 4.49628, 28.725336], [1.729703, 4.491998, 37.14351], [1.750996, 4.472131, 45.51926], [4.525985, 3.956192, 27.75231], [4.525428, 3.9453, 36.205705], [4.544869, 3.926071, 44.593176], [5.254265, 5.585095, 21.852192], [5.087287, 5.471767, 30.343839], [5.094668, 5.46091, 38.770099], [5.213676, 5.455167, 47.16505], [3.443888, 2.631989, 30.296174], [3.442163, 2.624517, 38.723141], [3.420917, 2.663457, 47.05737], [5.732093, -0.027375, 24.024369], [5.692053, -0.01593, 32.459703], [5.703977, -0.030398, 40.862132], [2.829389, 2.831383, 24.041851], [2.850553, 2.82557, 32.459703], [2.862463, 2.81112, 40.862553], [2.902872, 2.874759, -0.074106], [5.690691, -0.012032, 28.236911], [5.69566, -0.022368, 36.667498], [5.731569, -0.052366, 45.041794], [2.859207, 2.832471, 28.236861], [2.85416, 2.819132, 36.667498], [2.85967, 2.806012, 45.047176], [2.934885, 5.429952, 26.111053], [2.932316, 5.413464, 34.585674], [2.952238, 5.395844, 42.986904], [5.630064, 2.581402, 26.137965], [5.622333, 2.574097, 34.593034], [5.63761, 2.556284, 42.986908], [2.798866, 0.237933, 21.949973], [2.766788, 0.234623, 30.3256], [2.776004, 0.224799, 38.749322], [2.833105, 0.216638, 47.120714], [0.089041, 3.074627, 30.314636], [0.085988, 3.064167, 38.741961], [0.083757, 3.009649, 47.150616]]}}, "run_times": ["r²SCAN relaxation of a strained layer in the DFT code, 4 runs (20 atoms): 63 to 146 s each on 16 vCPUs (Intel Xeon).", "r²SCAN bands and permittivity of a strained layer in the DFT code, 2 runs (20 atoms): 83 to 220 s each on 16 vCPUs (AMD EPYC, Intel Xeon).", "r²SCAN, HSE06, dielectric-dependent hybrid and spin–orbit levels of a strained layer in the DFT code, 2 runs (20 atoms): 234 to 439 s each on 16 vCPUs (Intel Xeon).", "r²SCAN relaxation of the superlattice (120 atoms): 497 s on 16 vCPUs (Intel Xeon)."]}